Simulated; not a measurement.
{"formula": "V2WCr", "space_group": "F-43m", "property": "optical response and colour of a metal", "method": {"name": "r²SCAN", "program": "dft", "known_error": "In our tests on 21 metals, its reflectance near 633 nm missed the measured one by 4 percentage points in the median, but by 19 to 28 in copper, TiN and AuAl₂, and in an earlier test by 38 in VN."}, "notes": ["The spectrum is that of independent particles, without local fields or spin–orbit coupling. The free electrons' damping isn't calculated, but taken as 0.1 eV. The transitions between bands are smeared by 0.1 eV, and their lifetimes, which would smooth peaks and dips, are left out.", "A reflectance is a flat surface's at normal incidence, and the colour is that of its mirror reflection in daylight. They and ε are means over polarisations. The film is free-standing and has that mean ε, and the sunlight is AM1.5G. The sphere is far smaller than the wavelength, and a value for a range is a mean over photon energy. The dip is the lowest clear local minimum from 390 to 750 nm, and its place is only rough.", "The lowest plasmon is taken as the first energy at which ε₁ rises through zero with an ε₂ under 2, or under 5 if that zero is sharp. The strongest peak of energy loss can lie far higher. Over 8 eV ε₁ often grazes zero, so the plasmon can be many eV wide, and another zero could have counted. Its energy hasn't been tested against measurement.", "The remaining notes are on the crystal's structure and ground state.", "r²SCAN puts the magnetic metals Cr, Fe and Co too low in energy beside many of their compounds, so one that has been made can seem unstable, most of all where that element is among its competing phases."], "values": {"unscreened_plasma_energy_of_free_electrons_eV": 7.07, "lowest_plasmon_eV": 11.11, "interband_onset_eV": null, "reflectance_percent": {"450 nm": 55, "550 nm": 59, "633 nm": 60, "650 nm": 60}, "permittivity_at_633_nm": {"ε1": 1.2, "ε2": 31}, "dip_in_reflectance": {"wavelength_nm": 430, "reflectance_percent": 54}, "interband_ε2": {"0.5 eV": 54, "0.75 eV": 24, "1 eV": 28, "1.25 eV": 26, "1.5 eV": 25, "2 eV": 30, "3 eV": 23, "5 eV": 17}, "colour_CIELAB": {"L*": 81, "a*": -1, "b*": 3, "C*": 3}, "sunlight_absorbed_by_an_opaque_piece_percent": 36, "daylight_through_a_10_nm_film_percent": 15, "absorption_of_a_small_sphere_in_water_um2_per_um3": {"400 to 700 nm": 10, "700 to 1350 nm": 4.6}, "mean_interband_ε2_from_800_to_2500_nm": 28}, "structure": {"cell": {"a": 5.979}, "sites": [["V", "4a", 0, 0, 0], ["V", "4c", 0.25, 0.25, 0.25], ["W", "4b", 0.5, 0.5, 0.5], ["Cr", "4d", 0.75, 0.75, 0.75]], "relaxed_in": "r²SCAN", "starting_structure": "a calculated one from the Open Quantum Materials Database"}, "ground_state": {"method": "r²SCAN", "program": "dft", "energy_above_hull_meV_per_atom": 58, "magnetic_order": "none"}, "notes_on_the_results": {"notes": ["The mean ε₁ first rises through zero at 1.49 eV, but with an ε₂ of 26 that is too damped to count as a plasmon. The lowest zero that is sharp, or has little loss, is the plasmon at 11.11 eV.", "Up to 8 eV, the mean ε₂ of the transitions between bands has a local peak of 31 at 1.9 eV. It is already over 1 at 0.3 eV, the lowest energy that is looked at, so no onset is given. A clear window, in which it stays under 1 just above the plasmon, is looked for only where the plasmon lies under 5 eV.", "The absorption of a small sphere of it in water has no strong, clear peak between 0.5 and 5 eV, but rises to 24 μm² per μm³ by 5 eV. The sphere's plasmon needs ε₁ near −3.5 and a small ε₂."]}, "run_times": {"this_property": ["r²SCAN single point with independent-particle optics (4 atoms, 10×10×10 k-mesh, 66 bands, k·p interpolation between the k-points): 32 s on 4 vCPUs (Intel Xeon)."]}}